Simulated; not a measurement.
{"formula": "AgZnPO4", "space_group": "P2_1", "property": "point defect", "of": {"defect": "Zn on Ag's site", "site": ["Ag", "2a", 0.0392, 0, -0.0018]}, "method": {"name": "r²SCAN supercell at one k-point, searched from several starting structures in PBEsol, relaxed in VASP, given its energies by single points in our DFT code, corrected for its size, and set against HSE06's band edges", "program": "VASP 6.6.1 for the supercells' structures, with our DFT code for their energies, our DFT code for the band edges and the permittivity, and pydefect 0.10.1 for the correction", "known_error": "This sort of defect wasn't checked systematically, but donors' levels deeper than 0.1 eV were 0.4 eV from measured ones on average, and anion vacancies' 0.6 eV; formation energies were 0.5 eV off for Schottky and Frenkel pairs, nearly all in halides, and a like calculation of neutral oxygen vacancies was 0.8 eV off. All those tests but the oxygen vacancies' had VASP's energies for the supercells, and not our DFT code's. The cells weren't relaxed again in our DFT code, which would usually change the energies only slightly."}, "notes": ["Charges from +1 to −1 were calculated, in a supercell of 56 atoms whose images lie 9.7 Å apart. There, at one mean-value k-point, away from Γ, VASP relaxed twelve defect structures with PBEsol, and then, with r²SCAN, the best at each charge that the defect held. A relaxation stops, often at its first step in the second functional, once it is predicted to gain under 4 meV more in the first or 8 meV in the second, and that gain is counted. One that runs out of steps may have up to 50 meV left. The size correction (after Kumagai and Oba) uses a static permittivity of 8.0 to 8.6 by axis. Of two sites it is on the one that is lowest at a charge of +1, by 0.35 eV in PBEsol. Its other charges were started only there, and on another site its levels may differ.", "The remaining notes are on the crystal's structure and ground state.", "r²SCAN puts Cu's and Ag's filled d levels too high, so such a compound's gap is typically 0.8 to 1.5 eV too narrow, and can close."], "caution": "Some of these results are doubtful; see the notes after them.", "values": {"host_band_gap_eV": 3.89, "stable_charges": [1, -1], "further_charges_may_be_stable": true, "transition_levels": [{"charges": "+1/-1", "above_valence_band_eV": 3.73, "below_conduction_band_eV": 0.17}], "formation_energy_with_fermi_level_at_valence_band_top_eV": {"+1": -1.05, "-1": 6.4}, "formation_energy_with_fermi_level_in_mid_gap_eV": 0.89, "growth_for_these_energies": {"chemical_potentials_from_elements_at_0_K_eV": {"Zn": -2.66, "Ag": 0.0}, "in_equilibrium_with": ["elemental Ag", "solid Ag₃PO₄ (structure by analogy)", "solid Zn₃(PO₄)₂ from the Materials Project", "solid Zn₂P₂O₇ from the Materials Project"]}}, "structure": {"cell": {"a": 5.009, "b": 8.322, "c": 8.889, "beta": 90.42}, "sites": [["Ag", "2a", 0.0392, 0, -0.0018], ["Ag", "2a", 0.459, 0.0055, 0.5073], ["Zn", "2a", 0.0555, 0.6927, 0.6689], ["Zn", "2a", 0.4785, 0.6879, 0.171], ["P", "2a", 0.0211, 0.3098, 0.6652], ["P", "2a", 0.4368, 0.2979, 0.1655], ["O", "2a", 0.1574, 0.7789, 0.474], ["O", "2a", 0.1641, 0.8195, 0.1967], ["O", "2a", 0.1734, 0.4703, 0.6519], ["O", "2a", 0.2301, 0.1745, 0.6821], ["O", "2a", 0.2565, 0.798, 0.8266], ["O", "2a", 0.3243, 0.2101, 0.3039], ["O", "2a", 0.3289, 0.4717, 0.163], ["O", "2a", 0.3403, 0.2139, 0.0199]], "relaxed_in": "r²SCAN", "starting_structure": "a calculated one from the Alexandria database"}, "ground_state": {"method": "r²SCAN", "program": "our DFT code", "energy_above_hull_meV_per_atom": 9, "magnetic_order": "none"}, "notes_on_the_results": {"notes": ["Aligned by the mean electrostatic potential, HSE06's valence-band top lies 0.95 eV below r²SCAN's, and its conduction-band bottom 0.48 eV above r²SCAN's, whose gap is 2.46 eV with the supercell's settings. Unless it is said below, a deep level stays put while those edges move, so its depth changes by that edge's shift.", "The formation energies and levels are from single points in our DFT code with r²SCAN, at the same k-point, on the structures that VASP relaxed: the perfect cell's and the defect's at charges of +1 and −1. The elements' energies are our DFT code's too, as the chemical potentials are. The structures, the spins and the orbitals that decide which states count are VASP's. So are r²SCAN's own gap and band edges above.", "The level (+1/−1) takes more than one electron at once, but there the charge 0 lies 0.08 eV higher by a hydrogen-like estimate, so near that a negative U isn't shown.", "At a charge of +1, it has 4 O at 2.01 to 2.04 Å, where Ag had 4 O at 2.34 to 2.52 Å, and lies 0.4 Å off the site. At a charge of −1, it has 4 O at 2.31 to 2.76 Å and 1 Zn at 2.52 Å, where Ag had 4 O at 2.34 to 2.52 Å (of which 1 O is now 2.96 Å away), and lies 0.4 Å off the site, and one O atom has moved 0.8 Å away from the defect's site.", "By these energies the crystal can't form from O₂ at 1000 K and 1 bar (−1.10 eV for O), so the growth that needs the least of that gas is taken, whether or not it is the best.", "With the Fermi level less than 1.05 eV above the valence-band top its energy is below zero, so it would form until it had pushed the Fermi level back.", "The level (+1/−1) lies inside r²SCAN's own conduction band, and would leave the gap if it moved with that edge to HSE06's. Only the nearest neighbours are listed, so longer bonds may be left out. HSE06 often makes so wide a gap too narrow, by a few tenths of an eV or, in the widest, by over 2 eV, so levels may lie further from one edge or both than is given, and one just inside the true gap may be missed. The edges' error also passes into the formation energies of charged states, and of those with a shallow or localised carrier.", "The remaining notes are on the crystal's structure and ground state.", "The crystal lies 9 meV per atom above another structure of this formula, a measured one (COD 2228075) in space group P2_1/c."]}, "run_times": {"this_property": ["Our DFT code, r²SCAN single point (28 atoms, 24 k-points): 37 s on 4 vCPUs (Intel Xeon).", "Our DFT code, HSE06 single point with band energies (28 atoms, 45 k-points, bands at 4 k-points): 10 min on 16 vCPUs (Intel Xeon).", "Our DFT code, r²SCAN single point with band energies (28 atoms, 54 k-points, bands at 4 k-points): 16 s on 16 vCPUs (Intel Xeon).", "Our DFT code, r²SCAN DFPT Γ-point phonons, permittivity and Born charges with their ground state (28 atoms, 54 k-points, further k-points of its own for the field's response): 5.4 min on 16 vCPUs (Intel Xeon).", "pydefect, finite-size charge corrections, 11 runs: 2 s each on 4 vCPUs, summing to 22 s.", "Our DFT code, r²SCAN single point, 3 runs (56 atoms, 1 k-point): from 11 s (charged cell) to 20 s on 4 vCPUs (Intel Xeon), summing to 48 s.", "Its runs, timed or not, include those on the perfect crystal, and any on an element, but not those behind its hull of competing phases."]}}